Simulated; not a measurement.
{"formula": "Hf4AuZnN2", "space_group": "P-6m2", "property": "optical response and colour of a metal", "method": {"name": "r²SCAN", "program": "dft", "known_error": "In our tests on 21 metals, its reflectance near 633 nm missed the measured one by 4 percentage points in the median, but by 19 to 28 in copper, TiN and AuAl₂, and in an earlier test by 38 in VN."}, "notes": ["The spectrum is that of independent particles, without local fields or spin–orbit coupling. The free electrons' damping isn't calculated, but taken as 0.1 eV. The transitions between bands are smeared by 0.1 eV, and their lifetimes, which would smooth peaks and dips, are left out.", "A reflectance is a flat surface's at normal incidence, and the colour is that of its mirror reflection in daylight. They and ε are means over polarisations. The film is free-standing and has that mean ε, and the sunlight is AM1.5G. The sphere is far smaller than the wavelength, and a value for a range is a mean over photon energy.", "The lowest plasmon is taken as the first energy at which ε₁ rises through zero with an ε₂ under 2, or under 5 if that zero is sharp. The strongest peak of energy loss can lie far higher. Over 8 eV ε₁ often grazes zero, so the plasmon can be many eV wide, and another zero could have counted. Its energy hasn't been tested against measurement."], "values": {"unscreened_plasma_energy_of_free_electrons_eV": 3.83, "least_unscreened_plasma_energy_over_polarisations_eV": 1.42, "polarisation_of_plasmon_and_onset": "across c", "lowest_plasmon_eV": 15.46, "interband_onset_eV": null, "reflectance_percent": {"450 nm": 48, "550 nm": 50, "633 nm": 55, "650 nm": 56}, "permittivity_at_633_nm": {"ε1": -2.0, "ε2": 18}, "interband_ε2": {"0.5 eV": 40, "0.75 eV": 29, "1 eV": 32, "1.25 eV": 32, "1.5 eV": 23, "2 eV": 17, "3 eV": 12, "5 eV": 5.1}, "plasmonic_quality_−ε1/ε2_at_633_nm": 0.11, "colour_CIELAB": {"L*": 77, "a*": 4, "b*": 3, "C*": 5}, "sunlight_absorbed_by_an_opaque_piece_percent": 44, "daylight_through_a_10_nm_film_percent": 29, "width_of_hyperbolic_range_eV": 0.0, "absorption_of_a_small_sphere_in_water_um2_per_um3": {"400 to 700 nm": 18, "700 to 1350 nm": 5.1}, "mean_interband_ε2_from_800_to_2500_nm": 31}, "structure": {"cell": {"a": 3.234, "c": 13.858}, "sites": [["Hf", "2g", 0, 0, 0.3407], ["Hf", "2h", "1/3", "2/3", 0.1616], ["Au", "1a", 0, 0, 0], ["Zn", "1d", "1/3", "2/3", 0.5], ["N", "2i", "2/3", "1/3", 0.2511]], "relaxed_in": "r²SCAN", "starting_structure": "a calculated one from the Open Quantum Materials Database"}, "ground_state": {"method": "r²SCAN", "program": "dft", "energy_above_hull_meV_per_atom": 103, "magnetic_order": "none"}, "notes_on_the_results": {"notes": ["The free electrons' plasma energy is 3.83 eV (4.6 across c and 1.4 along c). The plasmon is given for light polarised across c, where the crystal conducts best. That polarisation's ε₁ first rises through zero at 0.91 eV, but with an ε₂ of 34 that is too damped to count as a plasmon. The lowest zero that is sharp, or has little loss, is the plasmon at 15.46 eV.", "For light polarised across c, the ε₂ of the transitions between bands is already over 1 at 0.3 eV, the lowest energy that is looked at, so no onset is given. A clear window, in which it stays under 1 just above the plasmon, is looked for only where the plasmon lies under 5 eV.", "At 633 nm, by axis, ε is −4.8 + 17i across c and 3.7 + 21i along c. Depending on the polarisation, it reflects 57% across c and 52% along c, a contrast of 5 points.", "Between 0.5 and 5 eV, a small sphere of it in water absorbs with its most prominent peak at 4.76 eV, where its cross-section for each volume is 64 μm² per μm³ and ε is −0.36 + 4.6i for the polarisation that absorbs most. The sphere's plasmon needs ε₁ near −3.5 and a small ε₂.", "From 1.13 eV to 2.43 eV, ε₁ is negative for one polarisation and positive for another, and that is the widest of several such stretches. But to count as hyperbolic it has to be larger in size than ε₂ in both, and no such range is 0.05 eV wide. Within that stretch it comes nearest at 1.40 eV, where ε is −9.0 + 28i across c and 7.9 + 21i along c."]}, "run_times": {"this_property": ["r²SCAN single point with independent-particle optics (8 atoms, 676 k-points, 133 bands, k·p interpolation between the k-points): 2.8 min on 4 vCPUs (Intel Xeon)."]}}